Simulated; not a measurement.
{"formula": "CuC2N3", "space_group": "Cmcm", "property": "band gap", "method": {"name": "HSE06, without phonons or spin–orbit coupling, but for the values that name the coupling", "program": "dft", "known_error": "In our tests on 80 compounds of Cu or Ag, HSE06 missed the measured gap by 0.35 eV on average, and was usually too narrow."}, "notes": ["HSE06's band edges were sought on its k-mesh, at points where the ground state's bands lie at or near their edges, and where its own levels pointed to a narrower gap. So a place that symmetry doesn't fix is usually taken from those bands, and is only rough.", "Coordinates of k are in the reciprocal axes of the conventional cell."], "values": {"band_gap_eV": 3.4, "gap_type": "indirect", "valence_top_at": "near k = (0, 0.33, 0)", "conduction_bottom_at": "zone-boundary point k = (0.5, 0.5, 0)", "least_direct_gap_eV": 3.62, "least_direct_gap_at": "zone-boundary point k = (0.5, 0.5, 0)", "band_gap_with_spin_orbit_eV": 3.38}, "structure": {"cell": {"a": 3.37, "b": 5.791, "c": 15.611}, "sites": [["Cu", "4a", 0, 0, 0], ["C", "8f", 0, 0.1842, 0.1767], ["N", "4c", 0, 0.2846, 0.25], ["N", "8f", 0, 0.1196, 0.1059]], "relaxed_in": "r²SCAN+rVV10", "starting_structure": "a calculated one from the Materials Cloud three-dimensional crystals database, as copied in the data set Massive Atomic Diversity"}, "ground_state": {"method": "r²SCAN+rVV10", "program": "dft", "energy_above_hull_meV_per_atom": 346, "band_gap_eV": 2.29, "magnetic_order": "none"}, "notes_on_the_results": {"notes": ["The gap with spin–orbit coupling is HSE06's, less the 0.02 eV that the coupling takes from the gap in r²SCAN on this structure."]}, "run_times": {"this_property": ["HSE06 single point with band energies (12 atoms, 60 k-points, bands at 2 k-points): 11 min on 16 vCPUs (Intel Xeon).", "r²SCAN single point, 2 runs (12 atoms): 5 s (60 k-points) and 16 s (288 k-points) on 4 vCPUs (Intel Xeon).", "r²SCAN single point with band energies, 2 runs (12 atoms, 60 k-points): 7 s (bands at 12 k-points) and 17 s (bands at 106 k-points) on 4 vCPUs (Intel Xeon).", "r²SCAN+SOC single point with band energies (12 atoms, 60 k-points, with a search for the band edges): 2.2 min on 16 vCPUs (AMD EPYC).", "Together these used 3.7 vCPU-hours.", "Of these, the runs added for a study of the band edges with spin–orbit coupling used 38 vCPU-minutes."]}}